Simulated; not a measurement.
{"formula": "BaLa2In2O7", "space_group": "P4_2/mnm", "property": "lattice thermal conductivity", "of": {"temperature_K": 600}, "method": {"name": "the phonons' Boltzmann equation with three-phonon, four-phonon and isotope scattering, and wave-like tunnelling between branches, on forces from r²SCAN", "program": "The DFT code, phono3py 4.13 and FourPhonon 1.3, with our own scripts for the force constants", "known_error": "In our tests near 300 K, some in PBEsol, crystals that were too anharmonic for this method or had imaginary modes came out at 0.3 to 4 times the measured value."}, "notes": ["Wavevectors q are in the reciprocal axes of the conventional cell.", "The remaining notes are on the crystal's structure and ground state.", "The gap in r²SCAN is typically 20 to 30% too narrow, by our tests."], "caution": "Some of these results are doubtful; see the notes after them.", "structure": {"cell": {"a": 5.942, "c": 20.798}, "sites": [["Ba", "4f", 0.2421, 0.2421, 0], ["La", "8j", 0.2257, 0.2257, 0.1846], ["In", "8j", 0.2424, 0.2424, 0.3989], ["O", "4e", 0, 0, 0.0914], ["O", "4e", 0, 0, 0.3679], ["O", "4g", 0.2969, 0.7031, 0], ["O", "8h", 0, 0.5, 0.1131], ["O", "8j", 0.3136, 0.3136, 0.29]], "relaxed_in": "r²SCAN", "starting_structure": "a measured one from the Crystallography Open Database"}, "values": {"conductivity_W_per_m_K": null}, "ground_state": {"method": "r²SCAN", "program": "dft", "energy_above_hull_meV_per_atom": 0, "magnetic_order": "none"}, "notes_on_the_results": {"notes": ["The conductivity isn't settled, since at 600 K the calculated widths of its phonons are on average 9.9% of their frequencies, and we trust this perturbation theory only up to 8%. The fitted force constants give no imaginary phonon.", "The solution itself came to 1.49 W/(m K), as a mean over directions. That and the figures below may be far off, and count as no values. In our tests, crystals that were too anharmonic mostly came out at 0.4 to 0.9 times their measured conductivities, but CuI at 4 times. The force constants were fitted to the forces in 30 randomly displaced supercells, with Born charges found by perturbation theory with r²SCAN.", "By direction, the solution came to 1.52 W/(m K) in the plane of a and b, and 1.43 along c.", "The heat capacity is 2.59 MJ/(m³ K). In displacements as large as classical thermal motion's, the cubic forces are 23% of the harmonic ones. The strongest bonds set that figure, which says little of a loosely held atom. Over all the modes, most of which carry little heat, the phonons' widths are on average 9.9% of their frequencies. Four-phonon collisions make 14% of the scattering of those that carry the heat.", "Half of the heat is carried by phonons below 45 cm⁻¹, and nine tenths below 269, in a spectrum that reaches 671. Half is carried by free paths of over 12 nm, in modes that hold 0.39% of the heat capacity. Half is carried by phonons that are faster than 2.4 km/s, and half by those that live longer than 4.8 ps. These medians follow whichever modes still carry the heat, so more scattering can raise them.", "By frequency, in steps of 50 cm⁻¹ from zero, the shares of the heat are 59, 17, 6, 4, 3, 2, 1, 1, 0 and 2%, with 5% above 500. By branch, counted from the lowest at each wavevector, the first 6 carry 17, 28, 10, 6, 3 and 5%, and the other 138 together 32%.", "These are the 8 modes with the largest shares of the heat on this mesh of 75 wavevectors, each with its number of equivalent wavevectors, its frequency, speed and lifetime, and their joint share: branch 2 at q = (1/5, 0, 0), ×4, 33 cm⁻¹, 2.8 km/s, 11 ps, 8.6%; branch 3 at q = (0, 0, 1/3), ×2, 28 cm⁻¹, 5.3 km/s, 15 ps, 6.8%; branch 2 at q = (1/5, 0, 1/3), ×8, 35 cm⁻¹, 2.4 km/s, 6.9 ps, 6.5%; branch 1 at q = (1/5, 0, 0), ×4, 32 cm⁻¹, 2.6 km/s, 7.7 ps, 5.0%; branch 1 at q = (1/5, 0, 1/3), ×8, 33 cm⁻¹, 2.5 km/s, 5.3 ps, 5.0%; branch 1 at q = (0, 0, 1/3), ×2, 16 cm⁻¹, 2.9 km/s, 32 ps, 4.5%; branch 2 at q = (0, 0, 1/3), ×2, 16 cm⁻¹, 2.9 km/s, 32 ps, 4.5%; branch 2 at q = (1/5, 1/5, 1/3), ×8, 46 cm⁻¹, 2.5 km/s, 4.8 ps, 3.7%. The modes nearest Γ also stand for the longer waves that the mesh misses, so their shares, and those of the lowest frequencies, depend on the mesh.", "It would be 9% higher without four-phonon scattering, 1% higher with one isotope of each element, and the same by relaxation times, which treat every collision as resisting the flow. Tunnelling between modes gives 50% of it, or 0.74 W/(m K), which is left out of the shares of the heat above. Our own correction for the longest sound waves, which phono3py's mesh samples poorly, gives 5% of the conductivity. In grains of 100 nm, whose walls scatter every phonon, it is 1.37 W/(m K), or 92% as much. That includes 0.74 W/(m K) of tunnelling, which was calculated again with the walls' scattering added to the modes' widths. Of the heat in those grains, tunnelling aside, half is carried below 46 cm⁻¹ and nine tenths below 329, and the lowest three branches carry 48%. With tunnelling, the conductivity within such a grain is 1.43 W/(m K) along a, 1.43 along b and 1.25 along c. Tunnelling isn't calculated again for the mean values without four-phonon scattering and with one isotope of each element, but is held at 0.74 W/(m K).", "By the fitted force constants, the lowest optical mode at Γ is 45 cm⁻¹, moving the atoms mostly perpendicular to c, with 60% of its kinetic energy on La, 26% on In and 14% on O; and the lowest mode of the waves that double the cell, at Z, is 23 cm⁻¹, moving the atoms mostly perpendicular to c, with 37% of its kinetic energy on La, 30% on In, 19% on Ba and 14% on O. Under 40 cm⁻¹ the fit can be off by tens of cm⁻¹, and can hide a weak instability. A mode can be low because its atoms are heavy, so these shares needn't show which atom is held most loosely.", "At 600 K its phonons are strongly damped. Heat then also shifts their frequencies, which is left out, and can change the value by a third or more.", "A separate calculation of its harmonic spectrum, by frozen waves, found no imaginary mode at its own wavevectors."]}, "run_times": {"this_property": ["Drawing of randomly displaced supercells: 4 s on 4 vCPUs (Intel Xeon).", "r²SCAN single point, 34 runs: from 21 s (192 atoms, 1 k-point) to 1.7 min (240 atoms, 3 k-points) on 16 vCPUs (AMD EPYC), summing to 27 min.", "r²SCAN DFPT permittivity and Born charges with their ground state (48 atoms, 16 k-points, further k-points of its own for the field's response): 76 s on 16 vCPUs (AMD EPYC).", "phono3py and FourPhonon, phonon Boltzmann transport with three-phonon scattering and randomly sampled four-phonon processes, after a fit of force constants to given forces (48 atoms, 75 three-phonon q-points): 9.5 min on 16 vCPUs (AMD EPYC).", "Together these used 10 vCPU-hours."]}}